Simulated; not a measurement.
{"formula": "NiSb2O4", "space_group": "P4_2/mbc", "property": "surface energy and band edges", "of": {"face": "(1 1 0)", "termination": "O, with Sb at 0.92 Å and O at 2.45 Å beneath it as cut"}, "method": {"name": "r²SCAN+U (U = 2.4 eV on Ni) on a slab, with HSE06 for the band edges that are marked so", "program": "dft", "known_error": "Magnets with a gap are untested, and on ten faces of other crystals ionisation energies were on average 0.8 eV too low in r²SCAN and 0.4 eV off in HSE06, and up to 1.7 and 1.1 too low. No slab in those tests had a U."}, "notes": ["The slab was started in the crystal's magnetic order, and no other was tried at the face.", "The band edges are the crystal's own, and leave out the face's states in the gap.", "The moments are sizes, for each element's outermost atoms, however deep those lie. Each is within a sphere whose radius is about 0.4 of its atom's shortest bond, so a change in that bond at the face changes the value by that alone.", "The cut isn't flat, but goes round some atoms.", "The cut breaks 5.6 Ni–O (2.11 Å) bonds per nm², for the two new faces together.", "With a U, the d or f electrons at a face may have several states, and no other was sought.", "The slab is bare and stoichiometric. A learned potential (PET-OMat) chose its cut and starting positions, from which r²SCAN+U relaxed it, with its middle held. A reconstruction may have been missed.", "The values leave out spin–orbit coupling.", "The remaining notes are on the crystal's structure and ground state.", "In our tests on oxides of divalent Mn or Ni, the gap in r²SCAN with a U was mostly too narrow, by up to 1.8 eV.", "r²SCAN+U can choose the wrong magnetic order, or give one to a crystal that really has none."], "values": {"surface_energy_J_per_m2": 0.35, "ionisation_energy_eV": 6.61, "electron_affinity_eV": 4.17, "ionisation_energy_hse06_eV": 7.01, "electron_affinity_hse06_eV": 4.0, "gap_at_face_eV": 2.01, "filled_surface_states_above_valence_top_eV": 0.43, "tensile_surface_stress_averaged_over_directions_N_per_m": 0.7, "outer_atoms_move_out_from_slab_middle_A": {"O": -0.01}, "moment_within_spheres_of_topmost_atoms_μB": {"Ni": 1.69}, "their_moment_within_spheres_in_the_crystal_μB": {"Ni": 1.7}}, "structure": {"cell": {"a": 8.436, "c": 5.948}, "sites": [["Ni", "4d", 0, 0.5, 0.25], ["Sb", "8h", 0.1645, 0.1725, 0], ["O", "8g", 0.1767, 0.6767, 0.25], ["O", "8h", 0.1367, 0.4011, 0]], "relaxed_in": "r²SCAN+U (U = 2.4 eV on Ni)", "starting_structure": "a measured one from the Crystallography Open Database", "slab": {"atoms": 84, "thickness_A": 17.9, "surface_cell": {"a": 5.95, "b": 11.93, "gamma": 90.0}}}, "ground_state": {"method": "r²SCAN+U", "program": "dft", "energy_above_hull_meV_per_atom": 0, "magnetic_order": "antiferromagnetic"}, "run_times": {"this_property": ["The learned potential PET-OMat, first guess at the structure, which DFT may not use (28 atoms): 8 s on 4 vCPUs (Intel Xeon).", "The learned potential PET-OMat, screening and relaxations of candidate slabs, 4 runs: from 1.8 min (at most 96 atoms, 1 face) to 6.8 min (at most 96 atoms, 7 faces) on 16 vCPUs, summing to 18 min.", "r²SCAN+U relaxation in a fixed cell, 3 runs (spin-polarised, cell with vacuum): from 44 s (56 atoms, 6 k-points, 4 steps) to 2.1 min (84 atoms, 3 k-points, 8 steps) on 16 vCPUs, summing to 4.4 min.", "r²SCAN+U single point, 5 runs (spin-polarised): from 42 s (28 atoms, 40 k-points) to 7.2 min (56 atoms, 12 k-points, cell with vacuum) on 4 vCPUs, summing to 14 min.", "r²SCAN+U single point (84 atoms, 8 k-points, spin-polarised, cell with vacuum): 2.7 min on 16 vCPUs (AMD EPYC).", "r²SCAN+U relaxation in a fixed cell, 3 runs (spin-polarised, cell with vacuum): from 73 s (84 atoms, 6 k-points, 5 steps) to 6.2 min (140 atoms, 3 k-points, 8 steps) on 16 vCPUs (AMD EPYC), summing to 9.0 min.", "r²SCAN+U single point, 7 runs (spin-polarised, cell with vacuum): from 28 s (56 atoms, 6 k-points) to 7.4 min (140 atoms, 8 k-points) on 16 vCPUs (AMD EPYC), summing to 21 min.", "r²SCAN+U single point with band energies, 3 runs (spin-polarised, cell with vacuum): from 2.8 min (84 atoms, 8 k-points, bands at 18 k-points) to 14 min (140 atoms, 8 k-points, bands at 13 k-points) on 16 vCPUs (AMD EPYC), summing to 22 min.", "r²SCAN+U single point with band energies (28 atoms, 16 k-points, bands at 1 k-point, spin-polarised): 31 s on 4 vCPUs (AMD EPYC).", "HSE06 single point (28 atoms, 16 k-points, spin-polarised): 1.9 min on 16 vCPUs (AMD EPYC).", "HSE06 single point, 3 runs (spin-polarised, cell with vacuum): from 5.6 min (56 atoms, 6 k-points) to 9.7 min (84 atoms, 3 k-points) on 16 vCPUs (AMD EPYC), summing to 22 min.", "Together these used 28 vCPU-hours.", "These runs were for 3 cuts of its faces together."]}}